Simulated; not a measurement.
{"material": "ErSi on AlGaSb₂(001)", "family": "semiconductors under one contact", "design": {"semiconductor": "AlGaSb2", "face": "(001)", "contact": "ErSi"}, "name": "ErSi on AlGaSb₂(001)", "semiconductor": "AlGaSb2", "semiconductor_face": "(001)", "contact": "ErSi", "contact_structure": "CrB type", "contact_space_group": "Cmcm", "spin": "none, so any magnetic order is left out", "terminating_element": null, "segregated_element": null, "method": "Periodic cells of alternating semiconductor and contact, each with two interfaces and its own orientation of the contact, which takes the strain. The learned potential PET-MAD chose each cell's endings and arrangement. Our DFT code then relaxed all but the semiconductor's middle in r²SCAN (PAW, 480 eV). A barrier joins r²SCAN's Fermi level to the bulk's HSE06 band edges through the electrostatic potential in that middle, with spin–orbit coupling in the valence edge. It and the interface energy are means of the cell's two interfaces. The interface energy is against the bulk semiconductor and the strained contact, whose strain energy is the learned potential's, at the chemical potentials given, which are in the middle of any range that is left free, and against the pure element for any added atoms. That with no reservoir has each cell at the potentials that favour it least, of those that the two crystals allow with the difference between the two mixed elements held as given. A relaxation has settled once its forces are under 0.12 eV/Å and the next step promises under 0.03 eV, or once they are under 0.35 eV/Å and two steps have gained under 0.03 eV.", "check_against_measurements": {"summary": "The calculated electron barriers were compared with 84 published values, for cleanly laid metals and a few silicides on 16 semiconductors, and their difference between two semiconductors under one contact was 0.42 eV off (root mean square), or 0.38 eV without two partly finished cases. Diamond, SiC, GaN and ZnO were then set aside, as their barriers had been 0.6 to 1.2 eV off in separate checks of changing the contact, and on the other eleven it was 0.30 eV off, against 0.58 eV for predicting none, with barriers that were 0.16 eV too low on average, and nearly 0.4 eV on ZnS, ZnTe and CdTe. The difference between two contacts on one III–V crystal was worse than predicting none, and so was that between two nitrides or other such compounds on Si or Ge. On Ge, counting a later comparison, six of the seven contacts that were calculated under 0.35 eV measure 0.49 to 0.60. The ordered alloys, InAs, GaSb, AlSb, AlP, BP, BAs, BeTe, CdSe, the polar faces of CdS, compound contacts on any of these but Si and Ge, hole barriers, interface energies and the effect of changing the face are unchecked.", "properties": {"electron barrier": {"bar": "missed, with an error in a change of 0.42 eV, against a bar of 0.40 and 1.50 for predicting no change, once two partly finished cases are counted", "least_change_taken_as_resolved": "0.45 eV"}}, "failed": {"a barrier's change between two contacts on one III–V crystal": "an error in a change of 0.22 eV, against a bar of 0.40 and 0.17 for predicting no change", "a barrier's change between two nitrides or other such compounds on Si or Ge": "an error in a change of 0.36 eV, against a bar of 0.40 and 0.26 for predicting no change"}}, "known_limit": "Where our DFT code holds a lanthanide's 4f shell in the core, it uses pslibrary's PAW files with an added f projector. That projector was set by agreement with VASP, so a repeat in VASP isn't wholly independent.", "notes": ["the 4f electrons of Er are held in the core, as for a trivalent atom", "every interface is clean and at 0 K; the search lets the outer 3 to 4 Å of each crystal mix, which for a reactive metal can take up most or all of the contact, as that may be only 11 Å thick", "the search is short and can miss the lowest arrangement, and the barriers have no image lowering or band bending", "the k-mesh is shifted to leave out the zone's centre, so states at a band's very edge aren't sampled; a negative barrier means that the Fermi level lies in the band, and its size is rough", "VASP supplied the band edges' small steps from the k-mesh to the true extrema, and the spin–orbit shift", "the learned potential was given Y in place of Er", "the two mixed elements' chemical potentials differ as the energies of formation of AlSb and GaSb do, or as nearly as the contact allows", "AlGaSb₂ is an ordered crystal, which stands for the alloy with equal parts", "a parent compound's calculated gap is 0.2 to 0.4 eV too narrow, so this crystal's is probably narrower than the real alloy's"], "caution": "Some of these results are doubtful; see the notes after them.", "electron_barrier_eV": 0.35, "hole_barrier_eV": 0.5, "hse06_band_gap_eV": 0.85, "interface_energy_J_per_m2": 0.3, "interface_energy_with_no_reservoir_J_per_m2": 1.05, "values_are": "means over the cells", "cells_without_a_result": 0, "barrier_standard_error_eV": 0.15, "barrier_standard_error_is": "from the difference between a cell's two interfaces", "chemical_potentials_against_the_elements_eV": {"Al": -0.3, "Ga": -0.23, "Sb": -0.23, "Er": -0.9, "Si": -0.9}, "cells": [{"contact_face": "(021)", "contact_strains_percent": [3.3, 1.6], "area_angstrom2": 114.0, "formula": "Al24Er40Ga24Sb55Si32", "electron_barrier_eV": 0.44, "hole_barrier_eV": 0.4, "interface_energy_J_per_m2": 0.32, "k_mesh": [4, 2, 1], "largest_force_eV_per_angstrom": 0.085, "relaxation_settled": true, "thickest_mixed_layer_angstrom": 0.0, "contact_atoms": 72, "contact_atoms_over_3.6_angstrom_from_the_semiconductors": 53, "structure_from_the_learned_potential": {"lattice_angstrom": [[8.716, 0.0, 0.0], [0.0, 13.075, 0.0], [4.349, 4.548, 41.328]], "species": ["Er", "Er", "Er", "Er", "Er", "Er", "Er", "Er", "Si", "Si", "Si", "Si", "Si", "Si", "Si", "Si", "Er", "Er", "Er", "Er", "Er", "Er", "Er", "Er", "Sb", "Sb", "Sb", "Sb", "Sb", "Sb", "Sb", "Al", "Al", "Al", "Al", "Al", "Al", "Sb", "Sb", "Sb", "Sb", "Sb", "Sb", "Ga", "Ga", "Ga", "Ga", "Ga", "Ga", "Sb", "Sb", "Sb", "Sb", "Sb", "Sb", "Al", "Al", "Al", "Al", "Al", "Al", "Sb", "Sb", "Sb", "Sb", "Sb", "Sb", "Ga", "Ga", "Ga", "Ga", "Ga", "Ga", "Sb", "Sb", "Sb", "Sb", "Sb", "Sb", "Al", "Al", "Al", "Al", "Al", "Al", "Sb", "Sb", "Sb", "Sb", "Sb", "Sb", "Ga", "Ga", "Ga", "Ga", "Ga", "Ga", "Sb", "Sb", "Sb", "Sb", "Sb", "Sb", "Al", "Al", "Al", "Al", "Al", "Al", "Sb", "Sb", "Sb", "Sb", "Sb", "Sb", "Ga", "Ga", "Ga", "Ga", "Ga", "Ga", "Sb", "Sb", "Sb", "Sb", "Sb", "Sb", "Er", "Er", "Er", "Er", "Er", "Er", "Er", "Er", "Si", "Si", "Si", "Si", "Si", "Si", "Si", "Si", "Er", "Er", "Er", "Er", "Er", "Er", "Er", "Er", "Si", "Si", "Si", "Si", "Si", "Si", "Si", "Si", "Er", "Er", "Er", "Er", "Er", "Er", "Er", "Er", "Si", "Si", "Si", "Si", "Si", "Si", "Si", "Si"], "cartesian_positions_angstrom": [[0.008, 1.706, -17.753], [4.367, 1.707, -17.752], [6.578, 8.236, -17.704], [2.156, 8.237, -17.702], [2.183, 4.694, -17.535], [6.547, 4.694, -17.534], [4.365, 11.247, -17.509], [0.007, 11.231, -17.487], [6.539, 12.936, -16.448], [2.188, 12.936, -16.449], [4.364, 6.345, -16.346], [0.006, 6.365, -16.334], [4.367, 8.815, -15.828], [2.192, 2.231, -15.758], [6.54, 2.232, -15.758], [0.008, 8.785, -15.734], [0.007, 3.914, -14.641], [4.365, 3.915, -14.631], [6.575, 10.522, -14.552], [2.153, 10.524, -14.55], [0.006, 0.431, -14.508], [4.363, 0.41, -14.501], [2.183, 6.901, -14.384], [6.546, 6.899, -14.386], [4.362, 8.798, -13.193], [6.549, 4.425, -12.463], [2.177, 4.428, -12.463], [6.55, 12.964, -12.397], [2.176, 12.963, -12.396], [1.41, 8.751, -11.983], [7.292, 8.752, -11.975], [2.182, 2.172, -10.932], [6.537, 2.171, -10.932], [6.595, 6.454, -10.72], [2.12, 6.458, -10.722], [2.123, 10.978, -10.653], [6.598, 10.985, -10.649], [4.359, 2.186, -9.33], [0.001, 2.189, -9.326], [4.358, 6.562, -9.268], [4.359, 10.861, -9.223], [8.717, 6.458, -9.125], [0.004, 10.977, -9.071], [-0.0, 0.098, -7.654], [8.716, 4.282, -7.664], [8.716, 8.706, -7.68], [4.358, 0.015, -7.73], [4.357, 4.355, -7.736], [4.358, 8.7, -7.682], [6.537, 13.075, -6.152], [6.537, 4.358, -6.152], [6.537, 8.716, -6.152], [2.179, 0.0, -6.152], [2.179, 4.358, -6.152], [2.179, 8.716, -6.152], [6.537, 10.896, -4.608], [6.537, 2.179, -4.608], [6.537, 6.537, -4.608], [2.179, 10.896, -4.608], [2.179, 2.179, -4.608], [2.179, 6.537, -4.608], [0.0, 10.896, -3.064], [8.716, 2.179, -3.064], [8.716, 6.537, -3.064], [4.358, 10.896, -3.064], [4.358, 2.179, -3.064], [4.358, 6.537, -3.064], [0.0, 0.0, -1.532], [8.716, 4.358, -1.532], [8.716, 8.716, -1.532], [4.358, 0.0, -1.532], [4.358, 4.358, -1.532], [4.358, 8.716, -1.532], [6.537, 13.075, 0.0], [6.537, 4.358, 0.0], [6.537, 8.716, 0.0], [2.179, 0.0, 0.0], [2.179, 4.358, 0.0], [2.179, 8.716, 0.0], [6.537, 10.896, 1.544], [6.537, 2.179, 1.544], [6.537, 6.537, 1.544], [2.179, 10.896, 1.544], [2.179, 2.179, 1.544], [2.179, 6.537, 1.544], [0.0, 10.896, 3.088], [8.716, 2.179, 3.088], [8.716, 6.537, 3.088], [4.358, 10.896, 3.088], [4.358, 2.179, 3.088], [4.358, 6.537, 3.088], [0.0, 0.0, 4.62], [8.716, 4.358, 4.62], [8.716, 8.716, 4.62], [4.358, 0.0, 4.62], [4.358, 4.358, 4.62], [4.358, 8.716, 4.62], [6.537, 13.075, 6.152], [6.537, 4.358, 6.152], [6.537, 8.716, 6.152], [2.179, 0.0, 6.152], [2.179, 4.358, 6.152], [2.179, 8.716, 6.152], [6.535, 10.893, 7.71], [6.534, 2.153, 7.663], [6.535, 6.564, 7.666], [2.177, 10.894, 7.718], [2.175, 2.199, 7.698], [2.176, 6.519, 7.701], [4.371, 2.206, 9.209], [8.696, 2.206, 9.212], [4.373, 6.517, 9.216], [8.697, 6.514, 9.218], [8.71, 10.889, 9.286], [4.361, 10.889, 9.287], [5.278, 4.362, 10.522], [7.783, 4.361, 10.523], [4.363, 0.043, 10.755], [8.709, 0.041, 10.757], [8.71, 8.67, 10.782], [4.359, 8.67, 10.784], [2.178, 0.276, 12.298], [6.536, 0.336, 12.303], [2.176, 8.384, 12.332], [6.535, 8.406, 12.346], [4.333, 4.179, 13.037], [0.017, 4.176, 13.037], [6.536, 6.013, 14.28], [2.178, 6.02, 14.289], [8.71, 12.573, 14.333], [4.358, 12.574, 14.334], [4.349, 9.104, 14.459], [0.003, 9.104, 14.46], [2.179, 2.518, 14.501], [6.537, 2.523, 14.523], [6.534, 10.766, 15.64], [2.176, 10.766, 15.645], [8.705, 4.201, 15.798], [4.369, 4.2, 15.801], [4.361, 6.666, 16.25], [8.712, 6.667, 16.25], [2.176, 0.058, 16.321], [6.536, 0.057, 16.326], [8.716, 1.752, 17.407], [4.356, 1.752, 17.406], [2.178, 8.329, 17.42], [6.536, 8.331, 17.422], [4.355, 11.29, 17.613], [8.714, 11.29, 17.613], [2.178, 4.78, 17.614], [6.536, 4.781, 17.63], [2.174, 12.996, 18.769], [6.536, 12.994, 18.772], [4.355, 6.488, 18.74], [8.715, 6.488, 18.739], [2.178, 2.319, 19.376], [6.537, 2.317, 19.378], [4.357, 8.881, 19.375], [8.715, 8.883, 19.378], [2.176, 10.553, 20.536], [6.538, 10.552, 20.535], [4.357, 4.008, 20.496], [8.717, 4.008, 20.493], [2.176, 7.012, 20.684], [6.536, 7.013, 20.686], [4.355, 0.465, 20.705], [8.714, 0.468, 20.72], [2.179, 2.149, 21.849], [6.531, 2.148, 21.85], [4.355, 8.69, 21.841], [8.714, 8.695, 21.846], [2.179, 4.552, 22.435], [6.535, 4.551, 22.434], [4.357, 11.084, 22.467], [8.715, 11.105, 22.493]]}, "structure_relaxed_in_r2scan": {"lattice_angstrom": [[8.716, 0.0, 0.0], [0.0, 13.075, 0.0], [4.355, 4.648, 41.127]], "species": ["Er", "Er", "Er", "Er", "Er", "Er", "Er", "Er", "Si", "Si", "Si", "Si", "Si", "Si", "Si", "Si", "Er", "Er", "Er", "Er", "Er", "Er", "Er", "Er", "Sb", "Sb", "Sb", "Sb", "Sb", "Sb", "Sb", "Al", "Al", "Al", "Al", "Al", "Al", "Sb", "Sb", "Sb", "Sb", "Sb", "Sb", "Ga", "Ga", "Ga", "Ga", "Ga", "Ga", "Sb", "Sb", "Sb", "Sb", "Sb", "Sb", "Al", "Al", "Al", "Al", "Al", "Al", "Sb", "Sb", "Sb", "Sb", "Sb", "Sb", "Ga", "Ga", "Ga", "Ga", "Ga", "Ga", "Sb", "Sb", "Sb", "Sb", "Sb", "Sb", "Al", "Al", "Al", "Al", "Al", "Al", "Sb", "Sb", "Sb", "Sb", "Sb", "Sb", "Ga", "Ga", "Ga", "Ga", "Ga", "Ga", "Sb", "Sb", "Sb", "Sb", "Sb", "Sb", "Al", "Al", "Al", "Al", "Al", "Al", "Sb", "Sb", "Sb", "Sb", "Sb", "Sb", "Ga", "Ga", "Ga", "Ga", "Ga", "Ga", "Sb", "Sb", "Sb", "Sb", "Sb", "Sb", "Er", "Er", "Er", "Er", "Er", "Er", "Er", "Er", "Si", "Si", "Si", "Si", "Si", "Si", "Si", "Si", "Er", "Er", "Er", "Er", "Er", "Er", "Er", "Er", "Si", "Si", "Si", "Si", "Si", "Si", "Si", "Si", "Er", "Er", "Er", "Er", "Er", "Er", "Er", "Er", "Si", "Si", "Si", "Si", "Si", "Si", "Si", "Si"], "cartesian_positions_angstrom": [[0.003, 1.678, -17.696], [4.362, 1.682, -17.694], [6.578, 8.196, -17.676], [2.144, 8.197, -17.673], [2.175, 4.678, -17.478], [6.547, 4.678, -17.478], [4.361, 11.262, -17.446], [0.002, 11.24, -17.423], [6.541, 12.938, -16.4], [2.18, 12.94, -16.401], [4.361, 6.333, -16.317], [0.002, 6.362, -16.291], [4.362, 8.845, -15.85], [2.184, 2.262, -15.726], [6.538, 2.262, -15.727], [0.002, 8.791, -15.709], [0.002, 3.92, -14.64], [4.362, 3.93, -14.63], [6.548, 10.52, -14.558], [2.173, 10.52, -14.56], [0.002, 0.413, -14.512], [4.36, 0.401, -14.503], [2.185, 6.914, -14.403], [6.535, 6.914, -14.405], [4.358, 8.748, -13.228], [6.543, 4.419, -12.486], [2.179, 4.42, -12.488], [6.537, 12.977, -12.402], [2.183, 12.977, -12.402], [1.424, 8.761, -12.023], [7.292, 8.759, -12.021], [2.183, 2.185, -10.923], [6.532, 2.185, -10.923], [6.588, 6.459, -10.749], [2.128, 6.46, -10.75], [2.131, 10.978, -10.669], [6.586, 10.978, -10.669], [4.357, 2.187, -9.318], [-0.0, 2.189, -9.322], [4.358, 6.556, -9.269], [4.358, 10.87, -9.217], [8.716, 6.465, -9.146], [0.0, 10.966, -9.092], [-0.0, 0.09, -7.663], [8.716, 4.289, -7.671], [8.716, 8.704, -7.681], [4.358, 0.019, -7.721], [4.358, 4.355, -7.728], [4.358, 8.7, -7.684], [6.537, 13.075, -6.152], [6.537, 4.358, -6.152], [6.537, 8.716, -6.152], [2.179, 0.0, -6.152], [2.179, 4.358, -6.152], [2.179, 8.716, -6.152], [6.537, 10.896, -4.608], [6.537, 2.179, -4.608], [6.537, 6.537, -4.608], [2.179, 10.896, -4.608], [2.179, 2.179, -4.608], [2.179, 6.537, -4.608], [0.0, 10.896, -3.064], [8.716, 2.179, -3.064], [8.716, 6.537, -3.064], [4.358, 10.896, -3.064], [4.358, 2.179, -3.064], [4.358, 6.537, -3.064], [0.0, 0.0, -1.532], [8.716, 4.358, -1.532], [8.716, 8.716, -1.532], [4.358, 0.0, -1.532], [4.358, 4.358, -1.532], [4.358, 8.716, -1.532], [6.537, 13.075, 0.0], [6.537, 4.358, 0.0], [6.537, 8.716, 0.0], [2.179, 0.0, 0.0], [2.179, 4.358, 0.0], [2.179, 8.716, 0.0], [6.537, 10.896, 1.544], [6.537, 2.179, 1.544], [6.537, 6.537, 1.544], [2.179, 10.896, 1.544], [2.179, 2.179, 1.544], [2.179, 6.537, 1.544], [0.0, 10.896, 3.088], [8.716, 2.179, 3.088], [8.716, 6.537, 3.088], [4.358, 10.896, 3.088], [4.358, 2.179, 3.088], [4.358, 6.537, 3.088], [0.0, 0.0, 4.62], [8.716, 4.358, 4.62], [8.716, 8.716, 4.62], [4.358, 0.0, 4.62], [4.358, 4.358, 4.62], [4.358, 8.716, 4.62], [6.537, 13.075, 6.152], [6.537, 4.358, 6.152], [6.537, 8.716, 6.152], [2.179, 0.0, 6.152], [2.179, 4.358, 6.152], [2.179, 8.716, 6.152], [6.537, 10.891, 7.736], [6.535, 2.153, 7.685], [6.536, 6.566, 7.685], [2.179, 10.892, 7.74], [2.177, 2.2, 7.718], [2.178, 6.519, 7.715], [4.371, 2.215, 9.246], [8.699, 2.213, 9.245], [4.37, 6.512, 9.245], [8.702, 6.51, 9.245], [8.714, 10.88, 9.333], [4.359, 10.88, 9.333], [5.288, 4.378, 10.57], [7.786, 4.376, 10.572], [4.364, 0.044, 10.788], [8.706, 0.043, 10.789], [8.708, 8.649, 10.827], [4.365, 8.65, 10.828], [2.177, 0.371, 12.323], [6.535, 0.398, 12.328], [2.178, 8.344, 12.381], [6.537, 8.343, 12.393], [4.339, 4.12, 13.098], [0.018, 4.127, 13.094], [6.537, 5.97, 14.331], [2.178, 5.977, 14.323], [8.713, 12.555, 14.356], [4.358, 12.553, 14.356], [4.354, 9.066, 14.504], [0.003, 9.068, 14.504], [2.175, 2.492, 14.551], [6.541, 2.493, 14.572], [6.535, 10.717, 15.634], [2.179, 10.713, 15.637], [8.704, 4.168, 15.857], [4.37, 4.16, 15.854], [4.361, 6.663, 16.222], [8.713, 6.665, 16.223], [2.176, 0.039, 16.321], [6.538, 0.037, 16.323], [8.716, 1.703, 17.4], [4.357, 1.704, 17.396], [2.181, 8.319, 17.414], [6.534, 8.32, 17.415], [4.357, 11.284, 17.598], [8.716, 11.279, 17.594], [2.179, 4.79, 17.615], [6.536, 4.786, 17.622], [2.177, 12.98, 18.763], [6.537, 12.978, 18.763], [4.357, 6.489, 18.701], [8.717, 6.485, 18.702], [2.179, 2.326, 19.309], [6.536, 2.322, 19.312], [4.358, 8.89, 19.318], [8.716, 8.897, 19.317], [2.176, 10.569, 20.465], [6.539, 10.568, 20.464], [4.358, 4.014, 20.406], [8.716, 4.012, 20.404], [2.176, 7.055, 20.6], [6.538, 7.06, 20.605], [4.357, 0.514, 20.636], [8.715, 0.527, 20.664], [2.183, 2.194, 21.776], [6.531, 2.193, 21.779], [4.358, 8.715, 21.758], [8.715, 8.729, 21.76], [2.181, 4.621, 22.281], [6.535, 4.622, 22.28], [4.358, 11.146, 22.318], [8.716, 11.176, 22.35]]}}, {"contact_face": "(110)", "contact_strains_percent": [4.2, 2.8], "area_angstrom2": 114.0, "formula": "Al24Er43Ga24Sb54Si30", "electron_barrier_eV": 0.33, "hole_barrier_eV": 0.52, "interface_energy_J_per_m2": 0.4, "rough_electron_barriers_at_the_semiconductors_upper_and_lower_faces_from_the_field_in_its_middle_eV": [0.68, -0.02], "k_mesh": [4, 2, 1], "largest_force_eV_per_angstrom": 0.082, "relaxation_settled": true, "thickest_mixed_layer_angstrom": 2.8, "contact_atoms": 73, "contact_atoms_over_3.6_angstrom_from_the_semiconductors": 50, "structure_from_the_learned_potential": {"lattice_angstrom": [[4.358, 8.716, 0.0], [-8.716, 8.716, 0.0], [-0.443, 4.063, 41.044]], "species": ["Si", "Si", "Si", "Si", "Si", "Si", "Si", "Si", "Si", "Si", "Er", "Er", "Er", "Er", "Er", "Er", "Er", "Er", "Er", "Er", "Sb", "Sb", "Sb", "Al", "Sb", "Sb", "Er", "Al", "Al", "Al", "Al", "Er", "Al", "Sb", "Sb", "Sb", "Sb", "Sb", "Sb", "Ga", "Ga", "Ga", "Ga", "Ga", "Ga", "Sb", "Sb", "Sb", "Sb", "Sb", "Sb", "Al", "Al", "Al", "Al", "Al", "Al", "Sb", "Sb", "Sb", "Sb", "Sb", "Sb", "Ga", "Ga", "Ga", "Ga", "Ga", "Ga", "Sb", "Sb", "Sb", "Sb", "Sb", "Sb", "Al", "Al", "Al", "Al", "Al", "Al", "Sb", "Sb", "Sb", "Sb", "Sb", "Sb", "Ga", "Ga", "Ga", "Ga", "Ga", "Ga", "Sb", "Sb", "Sb", "Sb", "Sb", "Sb", "Al", "Al", "Al", "Al", "Al", "Al", "Sb", "Sb", "Sb", "Sb", "Sb", "Sb", "Er", "Ga", "Ga", "Ga", "Ga", "Ga", "Sb", "Sb", "Sb", "Ga", "Sb", "Sb", "Sb", "Sb", "Er", "Er", "Er", "Er", "Er", "Er", "Er", "Er", "Er", "Er", "Si", "Si", "Si", "Si", "Si", "Si", "Si", "Si", "Si", "Si", "Er", "Er", "Er", "Er", "Er", "Er", "Er", "Er", "Er", "Er", "Si", "Si", "Si", "Si", "Si", "Si", "Si", "Si", "Si", "Si", "Er", "Er", "Er", "Er", "Er", "Er", "Er", "Er", "Er", "Er"], "cartesian_positions_angstrom": [[2.335, 10.38, -16.782], [1.487, 3.429, -16.729], [-3.737, 13.938, -16.678], [-1.204, 8.64, -16.675], [-4.6, 7.005, -16.64], [-0.051, 10.843, -16.207], [-0.939, 3.87, -16.158], [-3.59, 9.19, -16.046], [2.632, 5.675, -16.04], [-7.087, 7.401, -15.992], [-1.259, 13.464, -15.142], [1.232, 8.171, -15.115], [-4.778, 11.736, -15.076], [0.306, 1.21, -15.075], [-2.249, 6.496, -14.777], [-2.668, 2.895, -14.07], [-1.68, 10.061, -14.003], [0.822, 4.672, -14.017], [-5.366, 8.223, -13.772], [-4.361, 15.14, -13.614], [-6.628, 10.96, -12.832], [-2.929, 12.557, -12.684], [2.799, 9.035, -12.596], [1.063, 6.906, -12.172], [-2.88, 8.201, -12.042], [-1.439, 4.632, -11.932], [-4.574, 5.068, -11.805], [-6.574, 7.245, -10.872], [-2.422, 10.637, -10.855], [-2.096, 2.242, -10.817], [-6.529, 9.798, -10.467], [2.089, 4.349, -10.468], [-2.161, 6.545, -10.172], [-4.494, 15.248, -9.509], [-0.074, 10.919, -9.435], [0.278, 6.728, -9.295], [-0.002, 2.167, -9.172], [-4.425, 10.922, -9.156], [-4.555, 6.468, -9.025], [-4.393, 4.239, -7.652], [-4.369, 8.749, -7.623], [-4.322, 13.246, -7.721], [-0.033, -0.127, -7.728], [0.018, 4.433, -7.691], [0.035, 8.82, -7.685], [-2.179, 13.075, -6.152], [-6.537, 8.716, -6.152], [2.179, 4.358, -6.152], [2.179, 8.716, -6.152], [-2.179, 4.358, -6.152], [-2.179, 8.716, -6.152], [-2.179, 10.896, -4.608], [-6.537, 6.537, -4.608], [-6.537, 10.896, -4.608], [2.179, 6.537, -4.608], [-2.179, 2.179, -4.608], [-2.179, 6.537, -4.608], [0.0, 10.896, -3.064], [-4.358, 6.537, -3.064], [-4.358, 10.896, -3.064], [-4.358, 15.254, -3.064], [0.0, 2.179, -3.064], [0.0, 6.537, -3.064], [-4.358, 4.358, -1.532], [-4.358, 8.716, -1.532], [-4.358, 13.075, -1.532], [0.0, 0.0, -1.532], [0.0, 4.358, -1.532], [0.0, 8.716, -1.532], [-2.179, 13.075, 0.0], [-6.537, 8.716, 0.0], [2.179, 4.358, 0.0], [2.179, 8.716, 0.0], [-2.179, 4.358, 0.0], [-2.179, 8.716, 0.0], [-2.179, 10.896, 1.544], [-6.537, 6.537, 1.544], [-6.537, 10.896, 1.544], [2.179, 6.537, 1.544], [-2.179, 2.179, 1.544], [-2.179, 6.537, 1.544], [0.0, 10.896, 3.088], [-4.358, 6.537, 3.088], [-4.358, 10.896, 3.088], [-4.358, 15.254, 3.088], [0.0, 2.179, 3.088], [0.0, 6.537, 3.088], [-4.358, 4.358, 4.62], [-4.358, 8.716, 4.62], [-4.358, 13.075, 4.62], [0.0, 0.0, 4.62], [0.0, 4.358, 4.62], [0.0, 8.716, 4.62], [-2.179, 13.075, 6.152], [-6.537, 8.716, 6.152], [2.179, 4.358, 6.152], [2.179, 8.716, 6.152], [-2.179, 4.358, 6.152], [-2.179, 8.716, 6.152], [-2.228, 10.88, 7.792], [-6.515, 6.532, 7.637], [-6.651, 10.864, 7.762], [2.216, 6.509, 7.664], [-2.16, 2.23, 7.731], [-2.199, 6.554, 7.596], [-0.047, 6.652, 9.053], [-4.343, 6.589, 9.144], [0.013, 10.769, 9.315], [-4.492, 10.71, 9.369], [-0.062, 2.02, 9.431], [-4.196, 15.229, 9.338], [2.005, 8.498, 10.338], [0.022, 4.464, 10.492], [-4.112, 4.367, 10.539], [-4.739, 12.976, 10.76], [-4.778, 8.497, 11.0], [-7.361, 7.667, 11.661], [1.991, 5.674, 11.858], [-2.031, 4.939, 12.201], [-0.192, 8.711, 12.541], [-2.89, 7.521, 12.544], [-0.908, 13.765, 12.899], [-3.501, 12.238, 13.088], [2.956, 9.09, 13.105], [-6.927, 10.573, 13.12], [-5.641, 7.972, 14.07], [1.113, 11.376, 14.125], [0.396, 4.347, 14.133], [-4.75, 14.939, 14.138], [-2.275, 9.706, 14.341], [-2.712, 6.092, 15.265], [0.896, 7.901, 15.391], [-5.252, 11.359, 15.526], [0.044, 0.932, 15.571], [-1.819, 13.086, 15.626], [2.191, 5.228, 16.381], [-1.331, 3.454, 16.401], [-3.026, 15.699, 16.423], [-3.959, 8.665, 16.471], [-0.413, 10.452, 16.488], [-0.264, 5.677, 16.95], [-3.689, 3.945, 17.05], [3.265, 7.403, 17.066], [-6.296, 9.134, 17.139], [-2.86, 10.853, 17.148], [-4.147, 13.474, 18.197], [1.979, 9.978, 18.183], [-4.986, 6.483, 18.191], [1.1, 3.027, 18.177], [-1.517, 8.22, 18.143], [1.56, 6.401, 19.259], [-1.023, 11.645, 19.299], [-8.015, 8.149, 19.314], [-1.889, 4.665, 19.271], [-4.523, 9.885, 19.349], [0.304, 8.971, 20.404], [-2.334, 14.21, 20.42], [-0.56, 2.0, 20.416], [-3.184, 7.232, 20.409], [-5.815, 12.464, 20.421], [-2.093, 9.443, 21.008], [-4.748, 14.668, 21.008], [1.382, 11.17, 20.995], [-5.603, 7.692, 21.012], [0.505, 4.207, 20.994], [-3.414, 12.009, 22.122], [2.721, 8.518, 22.117], [-4.291, 4.999, 22.088], [-6.866, 10.274, 22.155], [-0.769, 6.77, 22.083], [2.294, 4.938, 23.261], [-0.296, 10.162, 23.271], [-2.928, 15.408, 23.242], [-1.171, 3.192, 23.236], [-3.771, 8.448, 23.232]]}, "structure_relaxed_in_r2scan": {"lattice_angstrom": [[4.358, 8.716, 0.0], [-8.716, 8.716, 0.0], [-0.449, 4.075, 40.804]], "species": ["Si", "Si", "Si", "Si", "Si", "Si", "Si", "Si", "Si", "Si", "Er", "Er", "Er", "Er", "Er", "Er", "Er", "Er", "Er", "Er", "Sb", "Sb", "Sb", "Al", "Sb", "Sb", "Er", "Al", "Al", "Al", "Al", "Er", "Al", "Sb", "Sb", "Sb", "Sb", "Sb", "Sb", "Ga", "Ga", "Ga", "Ga", "Ga", "Ga", "Sb", "Sb", "Sb", "Sb", "Sb", "Sb", "Al", "Al", "Al", "Al", "Al", "Al", "Sb", "Sb", "Sb", "Sb", "Sb", "Sb", "Ga", "Ga", "Ga", "Ga", "Ga", "Ga", "Sb", "Sb", "Sb", "Sb", "Sb", "Sb", "Al", "Al", "Al", "Al", "Al", "Al", "Sb", "Sb", "Sb", "Sb", "Sb", "Sb", "Ga", "Ga", "Ga", "Ga", "Ga", "Ga", "Sb", "Sb", "Sb", "Sb", "Sb", "Sb", "Al", "Al", "Al", "Al", "Al", "Al", "Sb", "Sb", "Sb", "Sb", "Sb", "Sb", "Er", "Ga", "Ga", "Ga", "Ga", "Ga", "Sb", "Sb", "Sb", "Ga", "Sb", "Sb", "Sb", "Sb", "Er", "Er", "Er", "Er", "Er", "Er", "Er", "Er", "Er", "Er", "Si", "Si", "Si", "Si", "Si", "Si", "Si", "Si", "Si", "Si", "Er", "Er", "Er", "Er", "Er", "Er", "Er", "Er", "Er", "Er", "Si", "Si", "Si", "Si", "Si", "Si", "Si", "Si", "Si", "Si", "Er", "Er", "Er", "Er", "Er", "Er", "Er", "Er", "Er", "Er"], "cartesian_positions_angstrom": [[2.346, 10.346, -16.712], [1.508, 3.415, -16.656], [-3.717, 13.904, -16.616], [-1.186, 8.612, -16.606], [-4.587, 6.99, -16.584], [-0.039, 10.849, -16.148], [-0.925, 3.892, -16.081], [-3.591, 9.215, -15.988], [2.613, 5.673, -15.987], [-7.092, 7.404, -15.953], [-1.242, 13.495, -15.11], [1.218, 8.151, -15.103], [-4.763, 11.737, -15.043], [0.316, 1.212, -15.06], [-2.249, 6.491, -14.764], [-2.652, 2.898, -14.066], [-1.661, 10.073, -13.997], [0.846, 4.661, -13.995], [-5.382, 8.213, -13.805], [-4.368, 15.128, -13.625], [-6.623, 10.952, -12.831], [-2.889, 12.567, -12.681], [2.802, 9.047, -12.633], [1.101, 6.888, -12.229], [-2.923, 8.243, -12.066], [-1.41, 4.615, -11.961], [-4.531, 5.187, -11.917], [-6.602, 7.242, -10.903], [-2.432, 10.658, -10.842], [-2.118, 2.239, -10.833], [-6.56, 9.79, -10.464], [2.062, 4.372, -10.528], [-2.157, 6.532, -10.243], [-4.493, 15.227, -9.503], [-0.076, 10.905, -9.41], [0.266, 6.707, -9.297], [-0.02, 2.158, -9.171], [-4.447, 10.919, -9.154], [-4.56, 6.477, -9.071], [-4.39, 4.258, -7.669], [-4.366, 8.734, -7.629], [-4.329, 13.216, -7.72], [-0.032, -0.143, -7.727], [0.019, 4.418, -7.694], [0.03, 8.806, -7.681], [-2.179, 13.075, -6.152], [-6.537, 8.716, -6.152], [2.179, 4.358, -6.152], [2.179, 8.716, -6.152], [-2.179, 4.358, -6.152], [-2.179, 8.716, -6.152], [-2.179, 10.896, -4.608], [-6.537, 6.537, -4.608], [-6.537, 10.896, -4.608], [2.179, 6.537, -4.608], [-2.179, 2.179, -4.608], [-2.179, 6.537, -4.608], [0.0, 10.896, -3.064], [-4.358, 6.537, -3.064], [-4.358, 10.896, -3.064], [-4.358, 15.254, -3.064], [0.0, 2.179, -3.064], [0.0, 6.537, -3.064], [-4.358, 4.358, -1.532], [-4.358, 8.716, -1.532], [-4.358, 13.075, -1.532], [0.0, 0.0, -1.532], [0.0, 4.358, -1.532], [0.0, 8.716, -1.532], [-2.179, 13.075, 0.0], [-6.537, 8.716, 0.0], [2.179, 4.358, 0.0], [2.179, 8.716, 0.0], [-2.179, 4.358, 0.0], [-2.179, 8.716, 0.0], [-2.179, 10.896, 1.544], [-6.537, 6.537, 1.544], [-6.537, 10.896, 1.544], [2.179, 6.537, 1.544], [-2.179, 2.179, 1.544], [-2.179, 6.537, 1.544], [0.0, 10.896, 3.088], [-4.358, 6.537, 3.088], [-4.358, 10.896, 3.088], [-4.358, 15.254, 3.088], [0.0, 2.179, 3.088], [0.0, 6.537, 3.088], [-4.358, 4.358, 4.62], [-4.358, 8.716, 4.62], [-4.358, 13.075, 4.62], [0.0, 0.0, 4.62], [0.0, 4.358, 4.62], [0.0, 8.716, 4.62], [-2.179, 13.075, 6.152], [-6.537, 8.716, 6.152], [2.179, 4.358, 6.152], [2.179, 8.716, 6.152], [-2.179, 4.358, 6.152], [-2.179, 8.716, 6.152], [-2.21, 10.878, 7.81], [-6.521, 6.532, 7.66], [-6.654, 10.865, 7.78], [2.218, 6.507, 7.672], [-2.181, 2.235, 7.727], [-2.182, 6.548, 7.609], [-0.04, 6.681, 9.093], [-4.33, 6.566, 9.162], [0.031, 10.728, 9.342], [-4.484, 10.683, 9.389], [-0.094, 2.006, 9.419], [-4.208, 15.294, 9.367], [1.999, 8.478, 10.4], [0.026, 4.454, 10.495], [-4.11, 4.343, 10.574], [-4.711, 12.971, 10.742], [-4.769, 8.456, 11.045], [-7.351, 7.621, 11.769], [2.034, 5.624, 11.871], [-2.008, 4.905, 12.263], [-0.123, 8.609, 12.71], [-2.934, 7.486, 12.625], [-0.905, 13.726, 12.955], [-3.531, 12.256, 13.157], [2.927, 9.132, 13.144], [-6.959, 10.538, 13.152], [-5.65, 7.948, 14.159], [1.123, 11.396, 14.231], [0.42, 4.366, 14.189], [-4.739, 14.951, 14.204], [-2.286, 9.723, 14.365], [-2.682, 6.114, 15.315], [0.912, 7.913, 15.486], [-5.261, 11.361, 15.541], [0.057, 0.933, 15.608], [-1.807, 13.084, 15.66], [2.199, 5.218, 16.403], [-1.31, 3.441, 16.411], [-3.018, 15.684, 16.444], [-3.936, 8.674, 16.467], [-0.44, 10.446, 16.502], [-0.269, 5.701, 16.97], [-3.695, 3.973, 17.067], [3.275, 7.438, 17.083], [-6.303, 9.166, 17.144], [-2.876, 10.898, 17.158], [-4.145, 13.494, 18.178], [1.98, 9.996, 18.157], [-4.98, 6.506, 18.168], [1.097, 3.037, 18.158], [-1.524, 8.238, 18.134], [1.568, 6.405, 19.21], [-1.016, 11.642, 19.264], [-7.998, 8.144, 19.278], [-1.878, 4.66, 19.232], [-4.514, 9.882, 19.302], [0.314, 8.962, 20.324], [-2.319, 14.198, 20.343], [-0.552, 1.986, 20.336], [-3.174, 7.218, 20.338], [-5.8, 12.452, 20.34], [-2.104, 9.461, 20.938], [-4.758, 14.688, 20.938], [1.376, 11.194, 20.927], [-5.603, 7.715, 20.951], [0.497, 4.234, 20.922], [-3.42, 12.03, 22.01], [2.716, 8.529, 22.0], [-4.294, 5.009, 21.969], [-6.869, 10.291, 22.036], [-0.767, 6.786, 21.973], [2.302, 4.945, 23.121], [-0.289, 10.16, 23.122], [-2.919, 15.415, 23.108], [-1.17, 3.195, 23.088], [-3.76, 8.454, 23.105]]}}, {"contact_face": "(021)", "contact_strains_percent": [-2.6, -4.2], "area_angstrom2": 76.0, "formula": "Al16Er31Ga18Sb35Si24", "electron_barrier_eV": 0.28, "hole_barrier_eV": 0.57, "interface_energy_J_per_m2": 0.19, "rough_electron_barriers_at_the_semiconductors_upper_and_lower_faces_from_the_field_in_its_middle_eV": [-0.01, 0.56], "k_mesh": [4, 4, 1], "largest_force_eV_per_angstrom": 0.059, "relaxation_settled": true, "thickest_mixed_layer_angstrom": 2.2, "contact_atoms": 55, "contact_atoms_over_3.6_angstrom_from_the_semiconductors": 36, "structure_from_the_learned_potential": {"lattice_angstrom": [[8.716, 0.0, 0.0], [0.0, 8.716, 0.0], [-2.242, -4.175, 41.949]], "species": ["Er", "Er", "Er", "Si", "Si", "Si", "Si", "Si", "Si", "Er", "Er", "Er", "Er", "Ga", "Er", "Ga", "Sb", "Sb", "Sb", "Sb", "Al", "Al", "Al", "Al", "Sb", "Sb", "Sb", "Sb", "Ga", "Ga", "Ga", "Ga", "Sb", "Sb", "Sb", "Sb", "Al", "Al", "Al", "Al", "Sb", "Sb", "Sb", "Sb", "Ga", "Ga", "Ga", "Ga", "Sb", "Sb", "Sb", "Sb", "Al", "Al", "Al", "Al", "Sb", "Sb", "Sb", "Sb", "Ga", "Ga", "Ga", "Ga", "Sb", "Sb", "Sb", "Sb", "Al", "Al", "Al", "Al", "Sb", "Sb", "Sb", "Sb", "Er", "Er", "Ga", "Ga", "Sb", "Ga", "Sb", "Ga", "Sb", "Er", "Er", "Er", "Er", "Er", "Er", "Si", "Si", "Si", "Si", "Si", "Si", "Er", "Er", "Er", "Er", "Er", "Er", "Si", "Si", "Si", "Si", "Si", "Si", "Er", "Er", "Er", "Er", "Er", "Er", "Si", "Si", "Si", "Si", "Si", "Si", "Er", "Er", "Er"], "cartesian_positions_angstrom": [[1.703, 3.771, -17.768], [7.545, 6.656, -17.758], [4.596, 0.876, -17.734], [7.23, 0.57, -16.661], [1.423, 6.332, -16.434], [4.246, 3.447, -16.415], [5.963, 4.985, -16.042], [2.97, 8.033, -15.938], [0.091, 2.175, -15.88], [8.515, 4.732, -14.603], [0.231, 8.233, -14.558], [2.597, 1.963, -14.52], [6.158, 2.283, -14.48], [6.353, 6.852, -14.486], [3.607, 5.587, -14.372], [4.564, 8.549, -13.903], [6.205, 4.536, -12.395], [1.818, 4.17, -12.336], [2.299, 8.544, -12.26], [6.948, 0.198, -12.234], [6.535, 6.654, -10.806], [6.531, 2.388, -10.763], [2.176, 6.341, -10.763], [2.206, 2.064, -10.732], [8.705, 6.524, -9.237], [4.365, 6.537, -9.238], [0.002, 2.19, -9.229], [4.377, 2.192, -9.208], [-0.008, -0.001, -7.702], [0.005, 4.359, -7.686], [4.352, -0.002, -7.694], [4.364, 4.371, -7.686], [6.537, 8.716, -6.152], [6.537, 4.358, -6.152], [2.179, 0.0, -6.152], [2.179, 4.358, -6.152], [6.537, 6.537, -4.608], [6.537, 2.179, -4.608], [2.179, 6.537, -4.608], [2.179, 2.179, -4.608], [8.716, 6.537, -3.064], [0.0, 2.179, -3.064], [4.358, 6.537, -3.064], [4.358, 2.179, -3.064], [0.0, 0.0, -1.532], [0.0, 4.358, -1.532], [4.358, 0.0, -1.532], [4.358, 4.358, -1.532], [6.537, 8.716, 0.0], [6.537, 4.358, 0.0], [2.179, 0.0, 0.0], [2.179, 4.358, 0.0], [6.537, 6.537, 1.544], [6.537, 2.179, 1.544], [2.179, 6.537, 1.544], [2.179, 2.179, 1.544], [8.716, 6.537, 3.088], [0.0, 2.179, 3.088], [4.358, 6.537, 3.088], [4.358, 2.179, 3.088], [0.0, 0.0, 4.62], [0.0, 4.358, 4.62], [4.358, 0.0, 4.62], [4.358, 4.358, 4.62], [6.537, 8.716, 6.152], [6.537, 4.358, 6.152], [2.179, 0.0, 6.152], [2.179, 4.358, 6.152], [6.558, 6.545, 7.662], [6.556, 2.179, 7.678], [2.192, 6.535, 7.718], [2.197, 2.174, 7.632], [0.066, 2.04, 9.201], [8.671, 6.554, 9.295], [4.315, 2.107, 9.304], [4.45, 6.631, 9.372], [6.743, 0.067, 10.472], [2.215, 8.542, 10.536], [8.584, 4.233, 10.642], [4.203, 4.37, 10.794], [1.923, 4.946, 12.142], [4.478, 1.55, 12.153], [6.416, 3.764, 12.249], [4.668, 7.747, 12.321], [0.233, 0.412, 12.683], [0.177, 3.234, 14.252], [2.996, 0.328, 14.33], [6.057, 6.146, 14.358], [6.474, 0.931, 14.363], [3.728, 3.741, 14.36], [0.812, 6.656, 14.483], [3.367, 6.327, 15.698], [6.234, 3.447, 15.778], [0.365, 0.552, 15.787], [2.027, 2.206, 16.283], [7.891, 5.076, 16.313], [4.954, 7.995, 16.336], [7.545, 7.665, 17.554], [4.614, 1.865, 17.564], [1.753, 4.761, 17.577], [8.055, 2.378, 17.727], [2.238, 8.183, 17.7], [5.164, 5.274, 17.73], [4.838, 7.878, 18.902], [7.763, 4.973, 18.917], [1.937, 2.071, 18.917], [6.46, 0.78, 19.602], [0.662, 6.593, 19.606], [3.562, 3.687, 19.622], [3.254, 6.287, 20.809], [6.164, 3.375, 20.806], [0.347, 0.475, 20.804], [0.852, 3.877, 20.943], [3.746, 0.975, 20.933], [6.66, 6.783, 20.926], [6.349, 0.661, 22.125], [0.535, 6.48, 22.134], [3.443, 3.566, 22.17], [7.967, 2.281, 22.818], [2.149, 8.094, 22.815], [5.081, 5.193, 22.804], [4.752, 7.778, 23.99], [7.677, 4.884, 24.015], [1.839, 1.976, 24.012]]}, "structure_relaxed_in_r2scan": {"lattice_angstrom": [[8.716, 0.0, 0.0], [0.0, 8.716, 0.0], [-2.209, -4.087, 41.763]], "species": ["Er", "Er", "Er", "Si", "Si", "Si", "Si", "Si", "Si", "Er", "Er", "Er", "Er", "Ga", "Er", "Ga", "Sb", "Sb", "Sb", "Sb", "Al", "Al", "Al", "Al", "Sb", "Sb", "Sb", "Sb", "Ga", "Ga", "Ga", "Ga", "Sb", "Sb", "Sb", "Sb", "Al", "Al", "Al", "Al", "Sb", "Sb", "Sb", "Sb", "Ga", "Ga", "Ga", "Ga", "Sb", "Sb", "Sb", "Sb", "Al", "Al", "Al", "Al", "Sb", "Sb", "Sb", "Sb", "Ga", "Ga", "Ga", "Ga", "Sb", "Sb", "Sb", "Sb", "Al", "Al", "Al", "Al", "Sb", "Sb", "Sb", "Sb", "Er", "Er", "Ga", "Ga", "Sb", "Ga", "Sb", "Ga", "Sb", "Er", "Er", "Er", "Er", "Er", "Er", "Si", "Si", "Si", "Si", "Si", "Si", "Er", "Er", "Er", "Er", "Er", "Er", "Si", "Si", "Si", "Si", "Si", "Si", "Er", "Er", "Er", "Er", "Er", "Er", "Si", "Si", "Si", "Si", "Si", "Si", "Er", "Er", "Er"], "cartesian_positions_angstrom": [[1.669, 3.716, -17.706], [7.56, 6.604, -17.675], [4.598, 0.817, -17.615], [7.213, 0.501, -16.572], [1.402, 6.262, -16.355], [4.222, 3.403, -16.419], [5.963, 4.919, -16.031], [2.945, 7.976, -15.873], [0.075, 2.138, -15.793], [8.465, 4.716, -14.59], [0.274, 8.202, -14.52], [2.601, 1.932, -14.561], [6.121, 2.3, -14.481], [6.313, 7.006, -14.806], [3.656, 5.566, -14.406], [4.559, 8.562, -13.879], [6.18, 4.531, -12.417], [1.836, 4.179, -12.399], [2.311, 8.59, -12.247], [6.936, 0.176, -12.27], [6.53, 6.644, -10.825], [6.546, 2.387, -10.799], [2.183, 6.34, -10.794], [2.204, 2.111, -10.737], [8.708, 6.527, -9.251], [4.365, 6.534, -9.238], [-0.004, 2.203, -9.221], [4.392, 2.197, -9.221], [-0.004, 0.001, -7.711], [0.007, 4.368, -7.687], [4.349, 0.004, -7.703], [4.366, 4.366, -7.689], [6.537, 8.716, -6.152], [6.537, 4.358, -6.152], [2.179, 0.0, -6.152], [2.179, 4.358, -6.152], [6.537, 6.537, -4.608], [6.537, 2.179, -4.608], [2.179, 6.537, -4.608], [2.179, 2.179, -4.608], [8.716, 6.537, -3.064], [0.0, 2.179, -3.064], [4.358, 6.537, -3.064], [4.358, 2.179, -3.064], [0.0, 0.0, -1.532], [0.0, 4.358, -1.532], [4.358, 0.0, -1.532], [4.358, 4.358, -1.532], [6.537, 8.716, 0.0], [6.537, 4.358, 0.0], [2.179, 0.0, 0.0], [2.179, 4.358, 0.0], [6.537, 6.537, 1.544], [6.537, 2.179, 1.544], [2.179, 6.537, 1.544], [2.179, 2.179, 1.544], [8.716, 6.537, 3.088], [0.0, 2.179, 3.088], [4.358, 6.537, 3.088], [4.358, 2.179, 3.088], [0.0, 0.0, 4.62], [0.0, 4.358, 4.62], [4.358, 0.0, 4.62], [4.358, 4.358, 4.62], [6.537, 8.716, 6.152], [6.537, 4.358, 6.152], [2.179, 0.0, 6.152], [2.179, 4.358, 6.152], [6.566, 6.543, 7.676], [6.536, 2.176, 7.72], [2.184, 6.532, 7.73], [2.182, 2.167, 7.67], [0.052, 1.989, 9.255], [8.672, 6.574, 9.342], [4.289, 2.058, 9.363], [4.433, 6.655, 9.322], [6.76, 0.044, 10.592], [2.317, 8.441, 10.754], [8.581, 4.228, 10.678], [4.213, 4.391, 10.774], [1.932, 5.043, 12.179], [4.495, 1.587, 12.287], [6.392, 3.904, 12.318], [4.837, 7.842, 12.506], [0.28, 0.462, 12.784], [0.179, 3.226, 14.274], [3.007, 0.334, 14.41], [6.05, 6.176, 14.453], [6.493, 0.93, 14.425], [3.721, 3.733, 14.417], [0.81, 6.684, 14.541], [3.351, 6.325, 15.712], [6.238, 3.448, 15.793], [0.355, 0.536, 15.808], [2.057, 2.258, 16.28], [7.919, 5.105, 16.328], [4.968, 8.025, 16.387], [7.534, 7.667, 17.57], [4.61, 1.873, 17.555], [1.76, 4.778, 17.584], [8.065, 2.394, 17.694], [2.236, 8.199, 17.688], [5.178, 5.286, 17.731], [4.828, 7.887, 18.892], [7.76, 4.969, 18.927], [1.937, 2.087, 18.909], [6.472, 0.802, 19.548], [0.672, 6.613, 19.575], [3.588, 3.718, 19.574], [3.255, 6.301, 20.8], [6.175, 3.38, 20.778], [0.344, 0.488, 20.747], [0.876, 3.898, 20.885], [3.754, 1.005, 20.874], [6.673, 6.796, 20.855], [6.345, 0.663, 22.064], [0.537, 6.484, 22.09], [3.448, 3.579, 22.122], [8.006, 2.319, 22.7], [2.161, 8.137, 22.713], [5.11, 5.216, 22.715], [4.767, 7.798, 23.873], [7.703, 4.91, 23.946], [1.853, 2.011, 23.925]]}}], "notes_on_the_results": {"notes": ["in cells 1 and 2 the two interfaces together are rich in the semiconductor's anions, as the search could choose among a face's endings and add atoms; a real contact with fewer to draw on could have another barrier", "at electron barriers under 0.15 eV the Fermi level is inside r²SCAN's own conduction band, whose electrons may hold the barrier up", "in 2 of its 3 cells the two crystals have mixed, so the interface isn't abrupt: the barrier there is that of the mixed layer found, and not of the contact's own crystal and face, and the interface energy includes the heat of that reaction, as far as this thin cell and short search let it go", "the search could add or remove atoms at the chemical potentials given, as if from a reservoir, and the interface energy includes what that gained; had the two crystals been their only source, with pure elements left over or the alloy's proportions shifted, the same cells would give 1.05 J/m², or less if those elements reacted in turn", "along (001) this ordered alloy is a stack of pure planes, and the search tried only three of each face's four endings, so which parent compound's layer meets the contact, and a surplus of up to a plane, may come from that limit or from only a slight preference"]}, "run_times": ["structure search with the learned potential PET-MAD, 3 runs (124 to 175 atoms): 520 to 859 s each on 16 vCPUs (AMD EPYC).", "r²SCAN relaxation in our DFT code, 3 runs (124 to 175 atoms): 217 to 375 s each on 16 vCPUs (AMD EPYC, Intel Xeon).", "r²SCAN single point in our DFT code (175 atoms): 279 s on 60 vCPUs (AMD EPYC).", "r²SCAN single point in our DFT code (175 atoms): 131 s on 60 vCPUs (Intel Xeon).", "r²SCAN single point in our DFT code (124 atoms): 232 s on 16 vCPUs (AMD EPYC)."]}